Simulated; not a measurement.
{"formula": "Li2MoO3(TeO3)", "space_group": "P2_1/c", "property": "the gap in a hybrid whose share of exact exchange follows the crystal's screening", "method": {"name": "a dielectric-dependent hybrid, starting from the crystal as relaxed in r²SCAN", "program": "dft", "run_in": "DD-r²SCANH with spin–orbit coupling", "in_general": "DD-r²SCANH is r²SCAN with a share 1/ε∞ of exact exchange at every range. Elements beyond Ni bring spin–orbit coupling, except beside some lanthanides. Zero-point motion, narrowing wide gaps by up to 1 eV, is omitted. Allowing for both, over 39 solids (Riemelmoser et al., 2026, Nat. Commun. 17, 8323) its mean error was 0.1 eV for gaps under 4.5 eV and 0.4 above. HSE06 rivals it only below 2 eV. The DFT code gives the permittivity and the levels, and our own scripts find the band edges among them.", "caveats": ["This hybrid has no fitted number, but its authors chose r²SCAN as its base by agreement with measured band gaps, and this crystal may have been among those compared."]}, "notes": ["The DFT code calculated the crystal as relaxed in r²SCAN, with no atom moved, in the dielectric-dependent hybrid DD-r²SCANH, which here is r²SCAN with 25.4% exact exchange at every range."], "values": {"band_gap_by_DD-r²SCANH_in_eV": 5.22, "excess_of_the_least_direct_gap_over_the_band_gap_by_DD-r²SCANH_in_eV": 0.08, "electronic_permittivity_by_r²SCAN": 3.93}, "structure": {"cell": {"a": 5.378, "b": 13.071, "c": 8.437, "beta": 124.49}, "sites": [["Li", "4e", 0.0335, 0.0685, 0.2348], ["Li", "4e", 0.2606, 0.1458, 0.0169], ["Mo", "4e", 0.4736, 0.0892, 0.7545], ["Te", "4e", 0.1845, 0.7081, 0.9351], ["O", "4e", 0.1661, 0.055, 0.7675], ["O", "4e", 0.1943, 0.691, 0.71], ["O", "4e", 0.2179, 0.2495, 0.6908], ["O", "4e", 0.3025, 0.0209, 0.1627], ["O", "4e", 0.3107, 0.091, 0.5078], ["O", "4e", 0.3329, 0.6553, 0.4652]], "relaxed_in": "r²SCAN", "starting_structure": "a measured one from the Crystallography Open Database"}, "notes_on_the_results": {"notes": ["That share is the inverse of the electronic permittivity, which by perturbation theory in r²SCAN is 3.93, the mean of the principal values 3.56, 3.85 and 4.38.", "Band gap in DD-r²SCANH, with spin–orbit coupling: 5.22 eV, indirect, from Γ to the zone-boundary point k = (0, 0.5, 0.5). The least direct gap is 5.31 eV, at Γ. Without the coupling the band gap is 5.25 eV. The change that the coupling makes was found on a coarser k-mesh. Here k is in the reciprocal axes of the conventional cell."]}, "run_times": {"this_calculation": ["r²SCAN DFPT permittivity and Born charges with their ground state (40 atoms, 20 k-points, further k-points of its own for the field's response): 23 s on 16 vCPUs (AMD EPYC).", "r²SCAN-based global hybrid single point with band energies, 2 runs (40 atoms): 5.3 min (8 k-points, bands at 5 k-points) and 5.6 min (12 k-points, bands at 7 k-points) on 16 vCPUs (Intel Xeon).", "r²SCAN+SOC single point with band energies (40 atoms, 12 k-points, with a search for the band edges over many further k-points): 20 s on 16 vCPUs (AMD EPYC).", "r²SCAN-based global hybrid+SOC single point with band energies (40 atoms, 8 k-points, bands at 2 k-points): 27 min on 32 vCPUs (Intel Xeon).", "Together these used 17 vCPU-hours."]}}